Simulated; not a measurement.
{"formula": "Rb2PaCl6", "space_group": "P-3m1", "property": "relaxed structure and formation energy", "method": {"name": "r²SCAN+rVV10", "program": "dft", "known_error": "On compounds of Pa to Cm in our tests, with or without rVV10, it missed over 50 measured formation enthalpies by 0.07 to 0.08 eV per atom and 147 volumes by 2.2% on average. Its competing phases and elements may have used any of our builds. Put on one zero, their energies agreed within 0.13 meV per atom in nine of ten, but about one magnetic run in fifty ended in another state."}, "notes": ["A learned potential took the relaxation's first steps, and DFT finished it. No distortion of lower symmetry was looked for, except any that an order of spins or orbitals brings, so the crystal may be unstable against one.", "The values with spin–orbit coupling rest on a further run, with no atom moved and the spins started along c. All the others leave it out. With Pa to Cm we haven't tested the coupling's effect on the formation energy against measurement, and it can differ much between functionals and between programs.", "The hull is built from a list of measured and predicted phases of these elements, in the same method. Most of those were relaxed by a learned potential and then loosely by DFT, which in a few left the potential's cell as it was.", "In our tests the cohesive energies of Th to Cm missed by up to 1 eV per atom.", "The formation energy is relative to bcc Rb, tetragonal Pa and Cl₂ molecules.", "Few compounds of Pa have been made, so a missing competing phase is likelier than usual.", "A partly filled 5f shell has several states in r²SCAN, and a calculation can end in one that is up to 0.1 eV per atom above the lowest, with another gap and another ranking of the magnetic orders.", "The moments on protactinium are the spins alone, without the orbital moment, which opposes the spin and is usually as large or larger. The real moments on protactinium, and their order, may be quite different, or they may vanish.", "Protactinium has no stable isotope, so this crystal is radioactive.", "With spin–orbit coupling a gap in r²SCAN+rVV10 is usually too narrow, so it needn't be nearer the real one than the gap without.", "r²SCAN+rVV10 can choose the wrong magnetic order, or give one to a crystal that really has none."], "caution": "Some of these results are doubtful; see the notes after them.", "values": {"formation_energy_eV_per_atom": -2.374, "energy_above_hull_meV_per_atom": 0, "cohesive_energy_eV_per_atom": 4.2, "band_gap_eV": 1.27, "gap_is_direct": true, "least_direct_gap_eV": 1.27, "density_g_per_cm3": 3.77, "volume_Å3_per_atom": 30.1, "magnetic_order": "ferromagnetic", "kind_of_order_is_decided_in_this_method": false, "net_moment_μB_per_formula_unit": 1.0, "formation_energy_with_spin_orbit_eV_per_atom": -2.372, "band_gap_with_spin_orbit_eV": 1.06, "dimensions_of_bonding": 3, "is_polar": false, "nearest_neighbours_Å": {"Pa–Cl": 2.64, "Rb–Cl": 3.5}, "neighbours": {"Rb": "12 Cl (3 at 3.50, 3 at 3.58 and 6 at 3.67 Å) [RbCl₁₂ anticuboctahedron]", "Pa": "6 Cl at 2.64 Å [PaCl₆ octahedron]", "Cl": "1 Pa at 2.64 Å and 4 Rb (1 at 3.50, 1 at 3.58 and 2 at 3.67 Å)"}, "lowest_mixture_of_other_formulas": [{"formula": "PaCl4", "space_group": "I4_1/amd", "share_of_atoms": 0.556, "formation_energy_eV_per_atom": -2.295, "structure_is_from": "the Materials Project"}, {"formula": "RbCl", "space_group": "Pm-3m", "share_of_atoms": 0.444, "formation_energy_eV_per_atom": -2.282, "structure_is_from": "the Materials Project"}], "energy_above_that_mixture_meV_per_atom": -85}, "structure": {"cell": {"a": 7.344, "c": 5.799}, "sites": [["Rb", "2d", "1/3", "2/3", 0.2591], ["Pa", "1a", 0, 0, 0], ["Cl", "6i", 0.1737, 0.8263, 0.7512]], "relaxed_in": "r²SCAN+rVV10", "before_relaxation": {"source": "a calculated one, made by putting other elements into a structure from the Materials Project or the Crystallography Open Database and relaxing it with the learned potential PET-OMat", "space_group": "P-3m1", "cell": {"a": 7.577, "c": 6.024}, "sites": [["Rb", "2d", "1/3", "2/3", 0.2579], ["Pa", "1a", 0, 0, 0], ["Cl", "6i", 0.1694, 0.8306, 0.7596]]}}, "notes_on_the_results": {"notes": ["Another state ties with parallel spins, which are shown by convention.", "The lowest orders that were compared lie within 1 meV per magnetic atom of each other, so in this method the crystal would order only below about 10 K, if at all, unless other pairs of spins couple more strongly.", "The RbCl in the mixture lies 5 meV per atom below its usual form, which is in space group Fm-3m (COD 9009736).", "Another structure of this formula, one built by analogy with a form of Rb₂PuCl₆, in space group P6_3mc, lies 6 meV per atom above the crystal.", "The magnetic order is undecided, since the lowest states are too close to rank with confidence.", "The gap depends on the order: in r²SCAN+rVV10 and on the same k-points, another state, with opposed spins and no net moment, has a gap that is 0.05 eV wider.", "The band gap is direct, at M. Both edges of the gap belong to the majority spin. The valence bands are as high at K, to within 0.01 eV. r²SCAN puts the filled 5f levels of protactinium too high and the empty ones too low, so the real gap may be much wider than r²SCAN's, as it was by 1.5 to 2 eV in our tests of three dioxides."]}, "run_times": {"relaxation_and_ground_state": ["r²SCAN+rVV10 single point, 6 runs: from 5 s (9 atoms, 36 k-points, spin-polarised, light settings) to 31 s (9 atoms, 175 k-points, spin-polarised) on 4 vCPUs, summing to 84 s.", "r²SCAN+rVV10 single point, 4 runs (spin-polarised): from 7 s (18 atoms, 24 k-points, light settings) to 16 s (9 atoms, 288 k-points) on 16 vCPUs (AMD EPYC), summing to 46 s.", "r²SCAN+rVV10 relaxation (9 atoms, 36 k-points, spin-polarised, 5 steps): 12 s on 16 vCPUs (Intel Xeon).", "r²SCAN+rVV10 single point with band energies, 2 runs (9 atoms, 288 k-points, spin-polarised): 9 s (bands at 53 k-points) and 19 s (bands at 55 k-points) on 16 vCPUs.", "r²SCAN+rVV10 single point with band energies (9 atoms, 36 k-points, bands at 14 k-points, spin-polarised): 11 s on 4 vCPUs (AMD EPYC).", "r²SCAN+rVV10+SOC single point with band energies, 2 runs (9 atoms, 36 k-points): 10 s (bands at 14 k-points) and 13 s (with a search for the band edges over many further k-points) on 16 vCPUs.", "Together these used 35 vCPU-minutes."]}}